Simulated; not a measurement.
{"formula": "In6Ga3Br14", "space_group": "P3", "property": "electric field gradients and quadrupole couplings", "method": {"name": "r²SCAN+rVV10", "program": "dft", "known_error": "In our tests on 74 crystals, none a known magnet or with a U, 83 quadrupole couplings lay typically 10% from the measured ones, but small ones can be far off, and in four salts with nearly degenerate d orbitals Fe's Mössbauer splittings were mostly 1.6 to 3 times too large."}, "notes": ["The gradients are for atoms at rest. Vzz is the tensor's principal value of largest size. A coupling is the size of eQVzz/h, for the isotope's tabulated quadrupole moment Q (Stone, IAEA, INDC(NDS)-0833, 2021). A site's number counts its element's sites in the structure's order.", "Spin–orbit coupling is left out, which can move the gradients at and beside In. In our tests it moved some heavy elements' by next to nothing, and Bi's in Bi₂Se₃ by over half.", "The gradients are those of the magnetic state, whose order, uneven filling of the orbitals or slight distortion can give a site a gradient or an asymmetry that the structure's symmetry forbids. Where it makes a site's atoms differ, the largest is given. An NQR line leaves out the hyperfine field of that order, which would split it.", "The remaining notes are on the crystal's structure and ground state.", "r²SCAN+rVV10 can choose the wrong magnetic order, or give one to a crystal that really has none."], "caution": "Some of these results are doubtful; see the notes after them.", "values": {"sites": {"In1": {"Vzz_1e21_V_per_m2": -3.15, "asymmetry": 0.44, "isotope": "115In", "quadrupole_coupling_size_MHz": 58.9, "highest_NQR_line_MHz": 9.65}, "In2": {"Vzz_1e21_V_per_m2": -3.09, "asymmetry": 0.41, "isotope": "115In", "quadrupole_coupling_size_MHz": 57.6, "highest_NQR_line_MHz": 9.48}, "Ga1": {"Vzz_1e21_V_per_m2": -0.181, "asymmetry": 0.0, "isotope": "69Ga", "quadrupole_coupling_size_MHz": 0.748, "highest_NQR_line_MHz": 0.374}, "Ga2": {"Vzz_1e21_V_per_m2": -0.56, "asymmetry": 0.0, "isotope": "69Ga", "quadrupole_coupling_size_MHz": 2.32, "highest_NQR_line_MHz": 1.16}, "Ga3": {"Vzz_1e21_V_per_m2": 0.79, "asymmetry": 0.0, "isotope": "69Ga", "quadrupole_coupling_size_MHz": 3.28, "highest_NQR_line_MHz": 1.64}, "Br1": {"Vzz_1e21_V_per_m2": 35.3, "asymmetry": 0.0, "Vzz_axis": "along c (towards a neighbouring Ga)", "isotope": "79Br", "quadrupole_coupling_size_MHz": 263, "highest_NQR_line_MHz": 132}, "Br2": {"Vzz_1e21_V_per_m2": 35.8, "asymmetry": 0.0, "Vzz_axis": "along c (towards a neighbouring Ga)", "isotope": "79Br", "quadrupole_coupling_size_MHz": 267, "highest_NQR_line_MHz": 134}, "Br3": {"Vzz_1e21_V_per_m2": 36.6, "asymmetry": 0.1, "Vzz_axis": "towards a neighbouring Ga", "isotope": "79Br", "quadrupole_coupling_size_MHz": 273, "highest_NQR_line_MHz": 137}, "Br4": {"Vzz_1e21_V_per_m2": 36.8, "asymmetry": 0.1, "Vzz_axis": "towards a neighbouring Ga", "isotope": "79Br", "quadrupole_coupling_size_MHz": 275, "highest_NQR_line_MHz": 138}, "Br5": {"Vzz_1e21_V_per_m2": 12.8, "asymmetry": 0.97, "Vzz_axis": "towards a neighbouring Ga", "isotope": "79Br", "quadrupole_coupling_size_MHz": 95.3, "highest_NQR_line_MHz": 54.5}, "Br6": {"Vzz_1e21_V_per_m2": 12.3, "asymmetry": 1.0, "isotope": "79Br", "quadrupole_coupling_size_MHz": 91.9, "highest_NQR_line_MHz": 53.0}}}, "structure": {"cell": {"a": 11.712, "c": 6.312}, "sites": [["In", "3d", 0.0106, 0.4557, 0], ["In", "3d", 0.3217, 0.2062, 0.5261], ["Ga", "1a", 0, 0, 0.0899], ["Ga", "1b", "1/3", "2/3", 0.5731], ["Ga", "1c", "2/3", "1/3", 0.2645], ["Br", "1a", 0, 0, 0.7206], ["Br", "1b", "1/3", "2/3", 0.2043], ["Br", "3d", 0.0848, 0.2173, 0.2096], ["Br", "3d", 0.1974, 0.7474, 0.6943], ["Br", "3d", 0.4404, 0.2542, 0.0276], ["Br", "3d", 0.5219, 0.1063, 0.503]], "relaxed_in": "r²SCAN+rVV10", "starting_structure": "a calculated one from the Alexandria database"}, "ground_state": {"method": "r²SCAN+rVV10", "program": "dft", "energy_above_hull_meV_per_atom": 54, "magnetic_order": "antiferromagnetic"}, "notes_on_the_results": {"notes": ["By Löwdin's projections, Br2's p orbital along the axis of Vzz holds 1.55 electrons, and the two across it 1.87 each on average; Br3's p orbital along the axis of Vzz holds 1.55 electrons, and the two across it 1.87 each on average; Br4's p orbital along the axis of Vzz holds 1.55 electrons, and the two across it 1.87 each on average. These counts move charge from anions to cations, so they compare only between sites with like neighbours, and to about 0.03 electron. In our tests such counts followed large changes of a gradient, but not always those of about 10%.", "Where the asymmetry is near 1, Vzz's sign and axis say little.", "The remaining notes are on the crystal's structure and ground state.", "In r²SCAN+rVV10, a gap as narrow as this crystal's is often half the real one, or less."]}, "run_times": {"this_property": ["r²SCAN+rVV10 single point with electric field gradients (46 atoms, 36 k-points, spin-polarised): 14 min on 16 vCPUs (Intel Xeon).", "r²SCAN+rVV10 single point (46 atoms, 36 k-points, spin-polarised): 14 min on 16 vCPUs (Intel Xeon).", "Together these used 7.3 vCPU-hours."]}}